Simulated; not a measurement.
{"formula": "MgCuAs", "space_group": "Pnma", "property": "relaxed structure and formation energy", "method": {"name": "r²SCAN", "program": "dft", "known_error": "On compounds other than oxides and halides in our tests, it missed measured formation enthalpies by 0.06 eV per atom and volumes by 1.6% on average. Its competing phases and elements may have used one too. Put on one zero, their energies agreed within 0.13 meV per atom in nine of ten, but about one magnetic run in fifty ended in another state."}, "notes": ["A learned potential took the relaxation's first steps, and DFT finished it. No distortion of lower symmetry was looked for, except any that an order of spins or orbitals brings, so the crystal may be unstable against one.", "The hull is built from a list of measured and predicted phases of these elements, in the same method. Most of those were relaxed by a learned potential and then loosely by DFT, which in a few left the potential's cell as it was.", "In our tests the cohesive energies of 22 transition metals missed by 0.4 eV per atom on average, and a compound carries its elements' errors in proportion.", "A label such as Mg1 counts that element's sites, in the structure's order.", "The formation energy is relative to hcp Mg, fcc Cu and black As (not its usual form)."], "caution": "Some of these results are doubtful; see the notes after them.", "values": {"formation_energy_eV_per_atom": -0.43, "energy_above_hull_meV_per_atom": 18, "cohesive_energy_eV_per_atom": 3.25, "band_gap_eV": 0.25, "gap_is_direct": true, "least_direct_gap_eV": 0.25, "density_g_per_cm3": 5.53, "volume_Å3_per_atom": 16.28, "magnetic_order": "none", "dimensions_of_bonding": 3, "is_polar": false, "nearest_neighbours_Å": {"Cu–As": 2.51, "Mg–As": 2.66}, "neighbours": {"Mg1": "5 As (1 at 2.67, 2 at 2.79 and 2 at 2.83 Å) and 3 Cu (1 at 2.79 and 2 at 2.86 Å)", "Mg2": "5 As (1 at 2.66, 2 at 2.81 and 2 at 2.86 Å) and 6 Cu at 2.79 to 3.20 Å", "Cu1": "4 As (1 at 2.52, 1 at 2.54 and 2 at 2.55 Å), 4 Cu (2 at 2.71 and 2 at 2.86 Å) and 4 Mg (1 at 2.79, 2 at 2.85 and 1 at 2.90 Å) [CuAs₄ tetrahedron, angles 102 to 115°]", "Cu2": "4 As (1 at 2.51, 1 at 2.52 and 2 at 2.55 Å), 2 Cu at 2.71 Å and 5 Mg (1 at 2.79, 2 at 2.86 and 2 at 3.20 Å) [CuAs₄ tetrahedron, angles 101 to 116°]", "As1": "4 Cu (1 at 2.51, 1 at 2.54 and 2 at 2.55 Å) and 5 Mg (1 at 2.66, 2 at 2.79 and 2 at 2.86 Å)", "As2": "4 Cu (2 at 2.52 and 2 at 2.55 Å) and 5 Mg (1 at 2.67, 2 at 2.81 and 2 at 2.83 Å)"}, "shortest_distances_of_other_pairs_Å": {"Mg–Mg": 3.48}, "lowest_mixture_of_other_formulas": [{"formula": "Mg3As2", "space_group": "Ia-3", "share_of_atoms": 0.5, "formation_energy_eV_per_atom": -0.794, "structure_is_from": "the Materials Project"}, {"formula": "Cu", "share_of_atoms": 0.333}, {"formula": "MgAs4", "space_group": "P4_12_12", "share_of_atoms": 0.167, "formation_energy_eV_per_atom": -0.305, "structure_is_from": "the Materials Project"}], "energy_above_that_mixture_meV_per_atom": 18}, "measured": ["Measured at an unlisted temperature: a = 13.460 Å, b = 3.954 Å and c = 7.396 Å (Nuss and Jansen, Zeitschrift für anorganische und allgemeine Chemie 628, 1152, 2002; COD 1536179). The relaxed volume is 0.7% smaller. In the measured cell, the relaxed fractional coordinates put every atom within 0.04 Å of its measured place.", "Measured: volume 16.40 Å³/atom (diffraction)."], "structure": {"cell": {"a": 13.443, "b": 3.956, "c": 7.347}, "sites": [["Mg", "4c", 0.1071, 0.25, 0.0575], ["Mg", "4c", 0.358, 0.25, 0.1725], ["Cu", "4c", 0.0665, 0.25, 0.4298], ["Cu", "4c", 0.3154, 0.25, 0.8012], ["As", "4c", 0.2532, 0.25, 0.4795], ["As", "4c", 0.5004, 0.25, 0.7491]], "relaxed_in": "r²SCAN", "before_relaxation": {"source": "a measured one from the Crystallography Open Database", "space_group": "Pnma", "cell": {"a": 13.46, "b": 3.954, "c": 7.396}, "sites": [["Mg", "4c", 0.1071, 0.25, 0.0558], ["Mg", "4c", 0.3572, 0.25, 0.1747], ["Cu", "4c", 0.0643, 0.25, 0.4306], ["Cu", "4c", 0.3128, 0.25, 0.7997], ["As", "4c", 0.2519, 0.25, 0.4793], ["As", "4c", 0.5, 0.25, 0.7478]]}}, "notes_on_the_results": {"notes": ["With a gap as narrow as this crystal's, r²SCAN can put the wrong valley lowest, as it does in Ge.", "Through its 5 As, Mg1 shares edges with 8 Mg and 4 Cu, and corners with 4 Mg (Mg–As–Mg 138 to 161°) and 12 Cu. Through its 5 As, Mg2 shares edges with 6 Mg and 6 Cu, and corners with 8 Mg (Mg–As–Mg 134 to 161°) and 8 Cu. Through its 4 As, Cu1 shares edges with 4 Mg and 4 Cu, and corners with 12 Mg and 4 Cu (Cu–As–Cu 102 to 118°). Through its 4 As, Cu2 shares edges with 6 Mg and 2 Cu, and corners with 8 Mg and 8 Cu (Cu–As–Cu 102 to 127°).", "Another structure of this formula, one from the Materials Project in space group P4/nmm, lies 4 meV per atom above the crystal, which counts as a tie, and has nearly the same volume.", "The relaxed crystal is itself among the listed phases, one from the Materials Project, and the Materials Project or the COD lists a sample in its space group.", "No moments survive from a start with parallel spins.", "The band gap is direct, at Γ.", "In r²SCAN, a gap as narrow as this crystal's is often half the real one, or less."]}, "run_times": {"relaxation_and_ground_state": ["r²SCAN single point, 3 runs (24 atoms): from 22 s (36 k-points, light settings) to 56 s (24 k-points, spin-polarised) on 4 vCPUs (AMD EPYC), summing to 1.9 min.", "r²SCAN single point, 2 runs (24 atoms): 20 s (112 k-points) and 22 s (128 k-points) on 16 vCPUs (AMD EPYC).", "r²SCAN relaxation (24 atoms, 60 k-points, 6 steps): 20 s on 16 vCPUs (AMD EPYC).", "r²SCAN single point with band energies (24 atoms, 64 k-points, bands at 96 k-points): 22 s on 16 vCPUs (AMD EPYC).", "r²SCAN single point with band energies, 2 runs (24 atoms, 64 k-points): 35 s (bands at 4 k-points) and 39 s (bands at 8 k-points) on 4 vCPUs (AMD EPYC).", "Together these used 35 vCPU-minutes."]}}